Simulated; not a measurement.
{"formula": "MgZnO2", "space_group": "P3m1", "property": "relaxed structure and formation energy", "method": {"name": "r²SCAN", "program": "dft", "known_error": "On oxides and halides in our tests, it missed measured formation enthalpies by 0.07 eV per atom and volumes by 1% on average. Its competing phases and elements may have used one too. Put on one zero, their energies agreed within 0.13 meV per atom in nine of ten, but about one magnetic run in fifty ended in another state."}, "notes": ["A learned potential took the relaxation's first steps, and DFT finished it. No distortion of lower symmetry was looked for, except any that an order of spins or orbitals brings, so the crystal may be unstable against one.", "The hull is built from a list of measured and predicted phases of these elements, in the same method. Most of those were relaxed by a learned potential and then loosely by DFT, which in a few left the potential's cell as it was.", "A label such as O1 counts that element's sites, in the structure's order.", "The formation energy is relative to hcp Mg, hcp Zn and O₂ molecules.", "The relaxed crystal is itself among the listed phases, one from the Materials Project.", "The gap of an oxide of Zn, Cd, In or tetravalent Sn in r²SCAN is often half the real one."], "values": {"formation_energy_eV_per_atom": -2.251, "energy_above_hull_meV_per_atom": 53, "cohesive_energy_eV_per_atom": 4.47, "band_gap_eV": 2.31, "gap_is_direct": true, "least_direct_gap_eV": 2.31, "density_g_per_cm3": 4.28, "volume_Å3_per_atom": 11.81, "magnetic_order": "none", "dimensions_of_bonding": 3, "is_polar": true, "nearest_neighbours_Å": {"Mg–O": 1.96, "Zn–O": 1.98}, "neighbours": {"Mg": "4 O (3 at 1.96 and 1 at 1.98 Å) [MgO₄ tetrahedron, angles 106 to 112°]", "Zn": "4 O at 1.98 Å [ZnO₄ tetrahedron]", "O1": "3 Zn at 1.98 Å and 1 Mg at 1.98 Å", "O2": "3 Mg at 1.96 Å and 1 Zn at 1.98 Å"}, "shortest_distances_of_other_pairs_Å": {"Mg–Zn": 3.16, "Mg–Mg": 3.26, "Zn–Zn": 3.26}, "lowest_mixture_of_other_formulas": [{"formula": "MgO", "space_group": "Fm-3m", "share_of_atoms": 0.5, "formation_energy_eV_per_atom": -2.973, "structure_is_from": "the Materials Project"}, {"formula": "ZnO", "space_group": "P6_3mc", "share_of_atoms": 0.5, "formation_energy_eV_per_atom": -1.636, "structure_is_from": "the Materials Project"}], "energy_above_that_mixture_meV_per_atom": 53}, "measured": ["Measured on Mg0.5Zn0.5O (alloy): band gap 4.5 eV (film, metastable solid solution).", "Measured on MgZnO2 (alloy, P63mc): band gap 4.5 eV (film)."], "structure": {"cell": {"a": 3.261, "c": 5.128}, "sites": [["Mg", "1a", 0, 0, 0], ["Zn", "1b", "1/3", "2/3", 0.4939], ["O", "1a", 0, 0, 0.6131], ["O", "1b", "1/3", "2/3", 0.1078]], "relaxed_in": "r²SCAN", "before_relaxation": {"source": "a calculated one from the Materials Project", "space_group": "P3m1", "cell": {"a": 3.306, "c": 5.209}, "sites": [["Mg", "1a", 0, 0, 0], ["Zn", "1b", "1/3", "2/3", 0.4936], ["O", "1a", 0, 0, 0.614], ["O", "1b", "1/3", "2/3", 0.1074]]}}, "notes_on_the_results": {"notes": ["Through its 4 O, Mg shares corners with 6 Mg (Mg–O–Mg 112°) and 6 Zn. Through its 4 O, Zn shares corners with 6 Mg and 6 Zn (Zn–O–Zn 111°).", "Another structure of this formula, one from the Materials Project in space group R-3m, lies 3 meV per atom below the crystal, which counts as a tie, and its volume is about 19% smaller.", "No moments survive from a start with parallel spins.", "The band gap is direct, at Γ."]}, "run_times": {"relaxation_and_ground_state": ["r²SCAN single point, 2 runs (4 atoms): 4 s (240 k-points, spin-polarised) and 5 s (972 k-points) on 4 vCPUs (Intel Xeon 6975P-C).", "r²SCAN relaxation (4 atoms, 240 k-points, 5 steps): 9 s on 4 vCPUs (Intel Xeon Platinum 8259CL).", "r²SCAN single point with band energies, 2 runs (4 atoms, 240 k-points): 3 s (bands at 4 k-points) and 7 s (bands at 173 k-points) on 4 vCPUs.", "Together these used 1.9 vCPU-minutes."]}}